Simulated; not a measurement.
{"formula": "C16H14Cl2N2O2", "space_group": "P-1", "property": "relaxed structure and formation energy", "method": {"name": "r²SCAN+rVV10", "program": "dft", "known_error": "On molecular and organic crystals with hydrogen in our tests, none with a Hubbard U, it put 14 formation energies 0.1 eV per atom below their measured enthalpies, and made volumes 5% too small, on average. Its competing phases and elements may have used any of our builds. Put on one zero, their energies agreed within 0.13 meV per atom in nine of ten, but about one magnetic run in fifty ended in another state."}, "notes": ["The hull is built from a list of measured and predicted phases of these elements, in the same method. Most of those were relaxed by a learned potential and then loosely by DFT, which in a few left the potential's cell as it was.", "The formation energy leaves out zero-point energy, which matters with so much hydrogen.", "The cohesive energy is relative to free atoms, and not to free molecules.", "An organic compound can lie far above the hull and still keep, since its bonds change only over high barriers.", "The groups are judged by their atoms' distances, and leave out bonds to metals.", "A label such as C1 counts that element's sites, in the structure's order.", "The formation energy is relative to graphite, H₂ molecules, O₂ molecules, N₂ molecules and Cl₂ molecules.", "Our list of phases has no other structure of this formula, so none was compared.", "In a crystal of molecules, the gap in r²SCAN+rVV10 was typically 35 to 45% narrower than by G₀W₀ in our tests."], "structure": {"cell": {"a": 3.752, "b": 6.121, "c": 15.048, "alpha": 90.34, "beta": 88.77, "gamma": 88.62}, "sites": [["C", "2i", 0.0173, 0.2757, 0.1889], ["C", "2i", 0.016, 0.3343, 0.2787], ["C", "2i", 0.1153, 0.5819, 0.8737], ["C", "2i", 0.1332, 0.4602, 0.6929], ["C", "2i", 0.1509, 0.3986, 0.5995], ["C", "2i", 0.2496, 0.3773, 0.8465], ["C", "2i", 0.262, 0.3164, 0.7583], ["C", "2i", 0.3355, 0.1927, 0.5686], ["H", "2i", 0.1281, 0.1172, 0.1692], ["H", "2i", 0.1144, 0.6286, 0.9432], ["H", "2i", 0.1356, 0.268, 0.3962], ["H", "2i", 0.1389, 0.0681, 0.5559], ["H", "2i", 0.3691, 0.1563, 0.74], ["H", "2i", 0.4815, 0.2216, 0.5067], ["H", "2i", 0.4822, 0.8736, 0.3828], ["O", "2i", 0.1567, 0.1919, 0.3361], ["N", "2i", 0.0056, 0.4684, 0.4564], ["Cl", "2i", 0.4078, 0.1965, 0.9262]], "relaxed_in": "r²SCAN+rVV10", "before_relaxation": {"source": "a measured one from the Crystallography Open Database", "space_group": "P-1", "cell": {"a": 3.91, "b": 6.298, "c": 15.148, "alpha": 89.52, "beta": 88.79, "gamma": 86.16}, "sites": [["C", "2i", 0.0124, 0.2813, 0.191], ["C", "2i", 0.0138, 0.3363, 0.2793], ["C", "2i", 0.1227, 0.5796, 0.8711], ["C", "2i", 0.1325, 0.4632, 0.6928], ["C", "2i", 0.1449, 0.4012, 0.5994], ["C", "2i", 0.2585, 0.3815, 0.8448], ["C", "2i", 0.266, 0.3241, 0.758], ["C", "2i", 0.3275, 0.1948, 0.5718], ["H", "2i", 0.1046, 0.1479, 0.1736], ["H", "2i", 0.1229, 0.6182, 0.9303], ["H", "2i", 0.1553, 0.2435, 0.3859], ["H", "2i", 0.1665, 0.0864, 0.57], ["H", "2i", 0.3613, 0.1905, 0.7419], ["H", "2i", 0.431, 0.2112, 0.5144], ["H", "2i", 0.498, 0.8455, 0.3864], ["O", "2i", 0.1578, 0.1924, 0.3362], ["N", "2i", 0.0071, 0.4675, 0.4559], ["Cl", "2i", 0.4222, 0.2022, 0.924]]}}, "values": {"formation_energy_eV_per_atom": -0.142, "energy_above_hull_meV_per_atom": 289, "cohesive_energy_eV_per_atom": 4.97, "band_gap_eV": 2.0, "gap_is_direct": false, "least_direct_gap_eV": 2.05, "density_g_per_cm3": 1.62, "volume_Å3_per_atom": 9.6, "magnetic_order": "none", "covalent_groups_of_non_metals_per_formula_unit": {"C16H14Cl2N2O2": 1}, "dimensions_of_bonding": 0, "is_polar": false, "nearest_neighbours_Å": {"H–O": 1.02, "C–H": 1.08, "C–N": 1.31, "C–O": 1.34, "C–C": 1.38, "C–Cl": 1.74}, "neighbours": {"C1, C3 and C7": "1 H at 1.08 Å and 2 C at 1.38 to 1.41 Å (C–C–C 119 to 121°)", "C2": "1 O at 1.34 Å and 2 C at 1.40 and 1.42 Å", "C4": "3 C (1 at 1.41, 1 at 1.42 and 1 at 1.45 Å)", "C5": "1 N at 1.31 Å and 2 C at 1.45 and 1.49 Å", "C6": "2 C at 1.38 and 1.39 Å (121° apart) and 1 Cl at 1.74 Å", "C8": "3 H at 1.09 Å and 1 C at 1.49 Å", "H1, H2, H4, H5, H6 and H7": "1 C at 1.08 to 1.09 Å", "H3": "1 O at 1.02 Å, facing 1 N at 1.58 Å (O–H···N 151°)", "O": "1 H at 1.02 Å and 1 C at 1.34 Å", "N": "1 C at 1.31 Å and 1 N at 1.37 Å (C–N–N 116°)", "Cl": "1 C at 1.74 Å"}, "lowest_mixture_of_other_formulas": [{"formula": "C", "share_of_atoms": 0.431}, {"formula": "NH4Cl", "space_group": "P-43m", "share_of_atoms": 0.333, "formation_energy_eV_per_atom": -0.706, "structure_is_from": "the Materials Project"}, {"formula": "H2O", "space_group": "R-3", "share_of_atoms": 0.167, "formation_energy_eV_per_atom": -1.067, "structure_is_from": "the Materials Project"}, {"formula": "CH4", "space_group": "I-43m", "share_of_atoms": 0.069, "formation_energy_eV_per_atom": -0.258, "structure_is_from": "the Materials Project"}], "energy_above_that_mixture_meV_per_atom": 289}, "measured": ["Measured at an unlisted temperature: a = 3.910 Å, b = 6.298 Å, c = 15.148 Å, α = 89.52°, β = 88.79° and γ = 86.16° (Acta Crystallographica E, 2007; COD 2215472). The relaxed volume is 7.2% smaller. In the measured cell, the relaxed fractional coordinates put every atom but H within 0.08 Å of its measured place, and every H within 0.28 Å. A measured place of H is often rough, above all where it was found with X-rays, which hardly see H and put it too near the atom that it is bonded to.", "Measured: volume 10.34 Å³/atom (273 K, diffraction)."], "notes_on_the_results": {"notes": ["DFT reaches this structure both by itself and after a learned potential has taken the relaxation's first steps. No distortion of lower symmetry was looked for, except any that an order of spins or orbitals brings, so the crystal may be unstable against one.", "Its volume ends 7% smaller than in the measured structure from which it began. The calculation leaves out thermal and zero-point expansion.", "The strongest bonds, judged by their lengths, form separate C₁₆H₁₄O₂N₂Cl₂ groups, and the shortest contact between those is H–H at 2.17 Å. Between atoms other than H it is C–N at 3.28 Å.", "No moments survive from a start with parallel spins.", "The band gap is indirect, from the zone-boundary point k = (0, 0.5, 0) to the zone-boundary point k = (0.5, 0.5, 0.5). The least direct gap lies at the zone-boundary point k = (0.5, 0.5, 0). Here k is in the reciprocal axes of the conventional cell."]}, "run_times": {"relaxation_and_ground_state": ["The learned potential PET-MAD, first guess at the structure, which DFT may not use (36 atoms): 28 s on 4 vCPUs (AMD EPYC).", "r²SCAN+rVV10 single point, 2 runs (36 atoms, 24 k-points, spin-polarised): 7 to 13 s each on 16 vCPUs (AMD EPYC).", "r²SCAN+rVV10 relaxation, 5 runs (36 atoms): from 8 s (24 k-points, 2 steps) to 22 s (24 k-points, 15 steps) on 16 vCPUs (AMD EPYC), summing to 72 s.", "r²SCAN+rVV10 single point with band energies, 3 runs (36 atoms, 24 k-points): from 8 s (bands at 15 k-points) to 15 s (bands at 66 k-points) on 16 vCPUs (AMD EPYC), summing to 36 s.", "Together these used 36 vCPU-minutes."]}}